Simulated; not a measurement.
{"formula": "Ta2MoS6", "space_group": "C2/m", "property": "orbital make-up of the electronic states", "method": {"name": "r²SCAN+rVV10, with Löwdin's projections of the states", "program": "our DFT code", "known_error": "In our tests on 61 crystals, our DFT code and VASP agreed within 0.05 eV on a centre and 1 point on a share nine times in ten, but another choice of orbitals often changes a share by 10 to 60% of itself, and typically moves a centre by 0.1 eV, or by 0.3 for an early metal's d and 0.7 for a metal's p."}, "notes": ["Our DFT code projects the states on free atoms' orbitals, made orthogonal by Löwdin's method, and our own script averages over energy, so counts and shares are approximate.", "A shell's centre is the mean energy of the middle 80% of its filled states, over all its element's atoms, and its marks are the means around their 10% and 90% points. Its count includes its share of the bonds, so a formally empty shell has one too.", "Energies are from the Fermi level, and states are counted down to −17 eV. A shell may have gaps between its marks, so its centre is a mean and needn't be a level. Weight in a distant band can pull a mark far out, and the centre too.", "Densities of states are of both spins, and are converged to about 5%, except beside narrow peaks and in dips. Those at the Fermi level are averaged over about 0.1 eV, so beside a steep edge they take in its tail.", "The rest of the states lies in shells that aren't named, such as most elements' outer s, or in no orbital, as between the atoms. Most metals' empty p shells aren't projected on, so their neighbours' counts and shares take in part of that weight.", "These states are calculated without spin–orbit coupling, which would split Ta 5d."], "values": {"filled_shells": {"Ta 5d": {"electrons_per_atom": 3.7, "centre_eV": null, "lower_mark_eV": null, "upper_mark_eV": -1.0}, "Mo 4d": {"electrons_per_atom": 5.2, "centre_eV": -3.01, "lower_mark_eV": null, "upper_mark_eV": -0.4}, "S 3p": {"electrons_per_atom": 4.4, "centre_eV": -3.54, "lower_mark_eV": -5.6, "upper_mark_eV": -1.4}}, "states_at_the_fermi_level_per_eV_per_atom": 0.26, "mean_states_per_eV_per_atom_in_ranges_from_the_fermi_level": {"−1.5 to 0 eV": 0.44, "−0.3 to 0 eV": 0.35, "0 to 0.3 eV": 0.27, "0 to 1.5 eV": 0.28}, "shares_at_the_fermi_level_percent": {"S 3p": 38, "Mo 4d": 36, "Ta 5d": 23, "the rest": 3}, "states_at_the_fermi_level_per_eV_per_atom_of_its_element": {"Ta 5d": 0.26, "Mo 4d": 0.84, "S 3p": 0.14}}, "structure": {"cell": {"a": 15.617, "b": 3.367, "c": 7.124, "beta": 109.67}, "sites": [["Ta", "4i", 0.35, 0, 0.7008], ["Mo", "2a", 0, 0, 0], ["S", "4i", 0.1681, 0, 0.0736], ["S", "4i", 0.1722, 0, 0.5663], ["S", "4i", 0.4925, 0, 0.2463]], "relaxed_in": "r²SCAN+rVV10", "starting_structure": "a calculated one from the Alexandria database"}, "ground_state": {"method": "r²SCAN+rVV10", "program": "our DFT code", "energy_above_hull_meV_per_atom": 63, "magnetic_order": "none"}, "notes_on_the_results": {"notes": ["Part of Ta 5d lies far down, among the s bands, which pull its lower mark down to −10.6 eV, and can pull its centre too, which comes out at −4.12 eV, so neither is given as a value.", "Part of Mo 4d lies far down, among the s bands, which pull its lower mark down to −7.8 eV, so that isn't given as a value.", "Within 1.5 eV of the Fermi level the density of states, per eV and atom and averaged over about 0.1 eV, is highest (0.62) at −0.85 eV. Within 1.5 eV of the Fermi level it is lowest (0.21) at +0.55 eV.", "The remaining notes are on the crystal's structure and ground state.", "Another structure of this formula, one from the Materials Project in space group Cm, lies 47 meV per atom below the crystal."]}, "run_times": {"this_property": ["Our DFT code, r²SCAN+rVV10 single point with density of states (9 atoms, 726 k-points, 4,000-point k-mesh for the density of states): 53 s on 16 vCPUs (AMD EPYC)."]}}